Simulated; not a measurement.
{"formula": "VCr2Si6", "space_group": "C222", "property": "electric field gradients and quadrupole couplings", "method": {"name": "r²SCAN", "program": "dft", "known_error": "In our tests on 74 crystals, none a known magnet or with a U, 83 quadrupole couplings lay typically 10% from the measured ones, but small ones can be far off, and in four salts with nearly degenerate d orbitals Fe's Mössbauer splittings were mostly 1.6 to 3 times too large."}, "notes": ["The gradients are for atoms at rest. Vzz is the tensor's principal value of largest size. A coupling is the size of eQVzz/h, for the isotope's tabulated quadrupole moment Q (Stone, IAEA, INDC(NDS)-0833, 2021). A site's number counts its element's sites in the structure's order.", "The gradients are those of the magnetic state, whose order, uneven filling of the orbitals or slight distortion can give a site a gradient or an asymmetry that the structure's symmetry forbids. Where it makes a site's atoms differ, the largest is given. An NQR line leaves out the hyperfine field of that order, which would split it.", "The remaining notes are on the crystal's structure and ground state.", "r²SCAN puts the magnetic metals Cr, Fe and Co too low in energy beside many of their compounds, so one that has been made can seem unstable, most of all where that element is among its competing phases."], "caution": "Some of these results are doubtful; see the notes after them.", "values": {"sites": {"V": {"Vzz_1e21_V_per_m2": -2.45, "asymmetry": 0.45, "Vzz_axis": "along a", "isotope": "51V", "quadrupole_coupling_size_MHz": 3.08, "highest_NQR_line_MHz": 0.646}, "Cr": {"Vzz_1e21_V_per_m2": -2.41, "asymmetry": 0.1, "isotope": "53Cr", "quadrupole_coupling_size_MHz": 8.73, "highest_NQR_line_MHz": 4.37}, "Si1": {"Vzz_1e21_V_per_m2": 1.1, "asymmetry": 0.74}, "Si2": {"Vzz_1e21_V_per_m2": -1.94, "asymmetry": 0.28}}}, "structure": {"cell": {"a": 4.445, "b": 7.657, "c": 6.301}, "sites": [["V", "2a", 0, 0, 0], ["Cr", "4k", 0.25, 0.25, 0.6635], ["Si", "4g", 0, 0.3349, 0], ["Si", "8l", 0.2461, 0.4175, 0.334]], "relaxed_in": "r²SCAN", "starting_structure": "a calculated one from the Materials Project"}, "ground_state": {"method": "r²SCAN", "program": "dft", "energy_above_hull_meV_per_atom": 25, "magnetic_order": "ferromagnetic", "kind_of_order_is_decided_in_this_method": false}, "notes_on_the_results": {"notes": ["By Löwdin's projections, V's d orbitals hold 4.33 electrons, and dxy + dx²−y² − (dxz + dyz)/2 − dz² is −0.08, with z along the axis of Vzz. These counts move charge from anions to cations, so they compare only between sites with like neighbours, and to about 0.03 electron. A positive imbalance makes Vzz more positive, but uneven p orbitals, which aren't counted, often outweigh it.", "At Cr, Si1 and Si2, a coarser mesh of k-points may change the gradient by up to a quarter, or by 0.04 × 10²¹ V/m² where it is small.", "The remaining notes are on the crystal's structure and ground state.", "The magnetic order is undecided, since the lowest states are too close to rank with confidence. DFT often gives a metal weak moments that the real one lacks, so this one's may not be real."]}, "run_times": {"this_property": ["r²SCAN single point with electric field gradients, 2 runs (9 atoms, spin-polarised): 59 s (1,680 k-points) and 1.9 min (3,920 k-points) on 16 vCPUs (AMD EPYC).", "r²SCAN single point (9 atoms, 1,008 k-points, spin-polarised): 55 s on 16 vCPUs (AMD EPYC).", "Together these used 61 vCPU-minutes."]}}